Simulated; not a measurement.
{"formula": "Sc2RhSn", "space_group": "P4/mmm", "property": "Mössbauer parameters", "of": {"nucleus": "119Sn"}, "method": {"name": "r²SCAN", "program": "dft", "known_error": "In our tests its isomer shifts missed 27 measured ones by 0.12 mm/s on average, and its splittings were typically a quarter off, and too large for tin(II)."}, "notes": ["The parameters are for atoms at rest. Velocities are for the γ ray of 23.87 keV. The splitting has the sign of eQVzz, for the excited level's tabulated quadrupole moment Q of −132 mb (Stone, IAEA, INDC(NDS)-0833, 2021).", "The isomer shift is against CaSnO₃ or SnO₂, from the density at the nucleus by a straight line that is fitted to the measured shifts of 27 sites. How well it ranks similar crystals hasn't been tested.", "Spin–orbit coupling is left out, which can move the gradients at and beside Sn. In our tests it moved some heavy elements' by next to nothing, and Bi's in Bi₂Se₃ by over half."], "values": {"sites": {"Sn": {"isomer_shift_mm_per_s": 1.98, "quadrupole_splitting_mm_per_s": 1.31, "Vzz_1e21_V_per_m2": -15.8, "asymmetry": 0, "Vzz_axis": "along c"}}}, "structure": {"cell": {"a": 3.2, "c": 7.665}, "sites": [["Sc", "2g", 0, 0, 0.2129], ["Rh", "1c", 0.5, 0.5, 0], ["Sn", "1d", 0.5, 0.5, 0.5]], "relaxed_in": "r²SCAN", "starting_structure": "a calculated one from the Alexandria database"}, "ground_state": {"method": "r²SCAN", "program": "dft", "energy_above_hull_meV_per_atom": 96, "magnetic_order": "none"}, "notes_on_the_results": {"notes": ["By Löwdin's projections, Sn's valence shell holds 1.46 s and 3.12 p electrons, of which the p orbital along the axis of Vzz holds 1.23 electrons, and the two across it 0.95 each on average. These counts move charge from anions to cations, so they compare only between sites with like neighbours, and to about 0.03 electron. In our tests such counts followed large changes of a gradient, but not always those of about 10%. In a few test crystals an s electron was worth about +3.6 mm/s of shift, and a p electron −0.4."]}, "run_times": {"this_property": ["r²SCAN single point with electric field gradients (4 atoms, 12,500 k-points): 19 s on 16 vCPUs (Intel Xeon).", "r²SCAN single point with electric field gradients (4 atoms, 5,054 k-points): 21 s on 4 vCPUs (Intel Xeon).", "r²SCAN single point (4 atoms, 2,700 k-points): 23 s on 4 vCPUs (Intel Xeon).", "Together these used 8.0 vCPU-minutes."]}}